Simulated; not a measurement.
{"material": "amorphous Nb₅₀La₂₇Al₂₃ oxide", "nominal_atomic_percent": {"Al": 7.67, "La": 9.0, "Nb": 16.67, "O": 66.67}, "how_its_cells_were_made": "The learned potential PET-MAD-S 1.6 cooled 6 melts of about 101 atoms (starting temperature 3600 to 4200 K) at 80 to 92 K/ps, with its pressure corrected to DFT's, to 45% of their starting temperature, and then to 300 K in a few ps. VASP, in r²SCAN+rVV10 without spin, then relaxed each glass's atoms and volume at 0 K. Springs kept the hot anions from pairing. So fast a quench leaves more disorder than a real glass has, and the composition may really crystallise or unmix.", "cell": "Number 3 of 6. One cell's values scatter about the glass's.", "atoms_in_the_cell": {"Al": 8, "La": 9, "Nb": 17, "O": 68}, "structure": {"method": "A learned potential's quench, last relaxed in r²SCAN+rVV10 by our DFT code.", "cubic_cell_side_angstrom": 11.148, "positions_angstrom": {"Al": [[3.53, 7.3, 10.05], [9.95, 0.37, 1.99], [1.43, 7.22, 8.06], [2.06, 6.35, 4.75], [4.73, 4.85, 4.08], [0.87, 4.66, 7.22], [1.85, 3.7, 3.25], [1.88, 1.0, 2.29]], "La": [[6.94, 6.06, 1.71], [11.02, 8.9, 10.45], [0.18, 1.29, 5.31], [9.15, 1.24, 10.03], [7.49, 0.64, 5.25], [7.27, 8.29, 9.01], [7.79, 7.17, 5.15], [4.23, 9.51, 3.76], [5.83, 1.53, 1.93]], "Nb": [[5.26, 9.27, 0.43], [0.06, 5.67, 1.85], [2.83, 11.03, 10.54], [9.98, 5.33, 9.68], [9.97, 9.49, 7.09], [4.26, 6.83, 6.73], [9.0, 4.11, 5.94], [2.26, 10.3, 7.33], [5.82, 0.31, 8.35], [9.17, 3.36, 2.76], [6.3, 3.27, 10.06], [7.8, 9.44, 2.51], [11.09, 8.49, 3.47], [2.78, 2.31, 8.32], [5.56, 3.37, 6.94], [3.94, 1.53, 4.89], [3.48, 4.29, 0.87]], "O": [[9.43, 10.04, 8.88], [7.2, 1.99, 11.14], [1.91, 3.91, 8.38], [6.57, 10.34, 7.17], [4.93, 3.05, 4.24], [1.91, 5.11, 1.79], [0.09, 4.02, 3.12], [2.12, 2.33, 4.41], [3.6, 5.7, 10.93], [9.1, 6.94, 10.0], [2.87, 4.9, 4.16], [8.67, 5.5, 7.01], [0.07, 5.76, 8.33], [10.02, 10.9, 0.31], [8.48, 8.39, 7.03], [7.31, 3.15, 6.08], [5.51, 1.42, 6.48], [9.25, 3.67, 9.47], [4.5, 0.09, 0.29], [0.06, 8.32, 7.97], [3.3, 10.97, 5.83], [0.03, 5.2, 11.1], [8.87, 5.03, 4.39], [1.75, 11.03, 0.89], [9.87, 9.73, 2.59], [6.35, 4.33, 8.31], [1.7, 6.08, 6.49], [10.89, 3.63, 6.38], [9.66, 2.16, 1.44], [4.67, 4.73, 2.19], [4.75, 3.02, 0.09], [6.26, 10.29, 9.81], [0.69, 10.24, 6.35], [1.53, 9.26, 3.63], [0.26, 0.82, 2.95], [3.58, 2.8, 6.52], [5.83, 7.64, 6.91], [8.39, 7.63, 2.9], [3.48, 9.14, 10.53], [5.44, 0.5, 4.16], [9.3, 2.39, 4.47], [6.86, 4.79, 10.87], [2.74, 8.46, 7.32], [4.42, 8.3, 1.76], [7.36, 3.44, 2.53], [1.74, 7.43, 9.78], [3.82, 0.09, 8.47], [8.21, 0.3, 2.72], [3.32, 0.49, 3.16], [3.71, 6.44, 8.42], [7.15, 1.66, 8.64], [0.63, 6.59, 3.76], [6.03, 6.07, 3.9], [7.2, 8.55, 0.79], [11.07, 7.55, 1.56], [9.47, 0.07, 6.35], [5.37, 7.66, 10.32], [2.48, 1.76, 10.12], [1.57, 1.24, 7.42], [4.86, 5.06, 6.05], [9.35, 5.13, 1.8], [7.0, 9.37, 4.22], [3.48, 7.4, 4.99], [10.19, 8.53, 5.11], [4.78, 2.54, 8.7], [6.03, 10.3, 1.98], [2.45, 2.69, 1.83], [1.5, 10.36, 9.19]]}}, "density": {"method": "The volume that VASP's r²SCAN+rVV10 gave after the learned potential's quench.", "known_error": "It was 4% from the measured density (root mean square) in 45 oxide glasses and dense films.", "g_per_cm3": 4.95}, "thermal_conductivity": {"method": "Calculated by the harmonic theory of Allen and Feldman, in r²SCAN+rVV10 without spin, by our plane-wave PAW DFT code. That relaxed the cell's atoms again at its volume, to 0.003 eV/Å, and found its force constants by perturbation theory, at 500 eV and Γ. They were interpolated to 4×4×4 wavevectors, with the long-ranged forces of the Born charges. A mode's diffusivity sums its couplings to the others by the heat flux, and we gave that sum's delta function a Gaussian's standard deviation of 1.1 meV, which is four spacings of the lower half of the modes. The modes have Bose–Einstein statistics, and the structure is frozen at every temperature. Anharmonicity, the long free paths of sound waves, any electrons' heat and a film's interfaces are left out.", "known_error": "It usually reads low, and it failed its check on films. For about 55 bulk oxide glasses at room temperature, it gave a median 0.8 of the measured value, and 0.65 to 1.1 for eight in ten. About a quarter of those were measured as diffusivities, which we multiplied by our own heat capacities. For 19 oxide and nitride films the median was 0.8 too, but that range was 0.5 to 1.6, and it predicted the changes between one laboratory's films no better than assuming none. In–Zn and In–Ga–Zn oxides read 0.45 to 0.75, and no oxide of Hf or Zr could be checked. Other temperatures are nearly unchecked, and the cold values can be much lower still, as Si₃N₄'s was at 100 K.", "at_300_k_w_per_m_k": 0.768, "along_x_y_and_z_at_300_k_w_per_m_k": [0.722, 0.765, 0.818], "by_temperature_w_per_m_k": {"100 K": 0.38, "150 K": 0.525, "200 K": 0.632, "250 K": 0.711, "300 K": 0.768, "400 K": 0.842, "500 K": 0.884, "600 K": 0.91}}, "dielectric_response": {"method": "Perturbation theory in r²SCAN+rVV10 by our DFT code, on a shifted 2×2×2 mesh, with the ions' part from the harmonic modes at Γ. One soft mode can dominate that part in a cell.", "known_error": "These weren't themselves checked against measurements. In 356 oxide cells both constants were a median 2% above those of a method in VASP, whose static constant erred by about 25% against measured oxides. That one was 1.6 to 1.8 times too high for five of nine films with much La or Zr, and only 0.4 to 0.6 of the four highest measured constants, those of Nb₂O₅, SrTa₂O₆, LaLuO₃ and a bismuth borate.", "electronic_dielectric_constant": 4.17, "static_dielectric_constant": 20.7, "mean_born_charges_e": {"Al": 3.22, "La": 4.34, "Nb": 5.46, "O": -2.32}}, "run_times": ["r²SCAN+rVV10 relaxation, perturbation theory with a field and Allen–Feldman sums in our DFT code (102 atoms): 620 s on 16 vCPUs (AMD EPYC)."]}